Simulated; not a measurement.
{"formula": "Zr3Ni4Ge4", "space_group": "Immm", "property": "relaxed structure and formation energy", "method": {"name": "r²SCAN", "program": "dft", "known_error": "On alloys and other crystals with few anions or none in our tests, it missed measured formation enthalpies by 0.05 eV per atom and volumes by 1.5% on average."}, "notes": ["A learned potential took the relaxation's first steps, and DFT finished it. No distortion of lower symmetry was looked for, except any that an order of spins or orbitals brings, so the crystal may be unstable against one.", "The hull is built from a list of measured and predicted phases of these elements, in the same method. Most of those were relaxed by a learned potential and then loosely by DFT, which in a few left the potential's cell as it was.", "In our tests the cohesive energies of 22 transition metals missed by 0.4 eV per atom on average, and a compound carries its elements' errors in proportion.", "The states at the Fermi level are averaged over about 0.1 eV.", "A label such as Zr1 counts that element's sites, in the structure's order.", "The formation energy is relative to ω-Zr (lower in r²SCAN than its usual form), ferromagnetic fcc Ni and diamond Ge.", "Our list of phases has no other structure of this formula, so none was compared."], "values": {"formation_energy_eV_per_atom": -0.759, "energy_above_hull_meV_per_atom": 0, "cohesive_energy_eV_per_atom": 5.41, "band_gap_eV": 0.0, "states_at_fermi_level_per_eV_per_atom": 0.28, "unenhanced_sommerfeld_coefficient_mJ_per_K2_per_mol_of_atoms": 0.67, "density_g_per_cm3": 8.06, "volume_Å3_per_atom": 14.97, "magnetic_order": "none", "dimensions_of_bonding": 3, "is_polar": false, "nearest_neighbours_Å": {"Ni–Ge": 2.39, "Zr–Ge": 2.76, "Zr–Ni": 2.83}, "neighbours": {"Zr1": "6 Ge (2 at 2.76 and 4 at 2.77 Å), 8 Ni at 3.28 Å and 4 Zr at 3.65 Å", "Zr2": "6 Ni (2 at 2.83 and 4 at 2.84 Å), 6 Ge (2 at 2.84 and 4 at 2.87 Å) and 3 Zr (1 at 3.31 and 2 at 3.65 Å) [2 more Ge at 3.43 Å]", "Ni": "4 Ge (3 at 2.39 and 1 at 2.41 Å), 3 Ni (1 at 2.59 and 2 at 2.79 Å) and 5 Zr (1 at 2.83, 2 at 2.84 and 2 at 3.28 Å)", "Ge1": "2 Ni at 2.39 Å, 1 Ge at 2.59 Å and 6 Zr (2 at 2.77 and 4 at 2.87 Å)", "Ge2": "6 Ni (4 at 2.39 and 2 at 2.41 Å) and 3 Zr (1 at 2.76 and 2 at 2.84 Å)"}, "lowest_mixture_of_other_formulas": [{"formula": "ZrNiGe", "space_group": "F-43m", "share_of_atoms": 0.818, "formation_energy_eV_per_atom": -0.855, "structure_is_by_analogy": true}, {"formula": "NiGe", "space_group": "Pnma", "share_of_atoms": 0.182, "formation_energy_eV_per_atom": -0.263, "structure_is_from": "the Materials Project"}], "energy_above_that_mixture_meV_per_atom": -11}, "structure": {"cell": {"a": 3.92, "b": 6.5, "c": 12.926}, "sites": [["Zr", "2a", 0, 0, 0], ["Zr", "4j", 0.5, 0, 0.3719], ["Ni", "8l", 0, 0.3009, 0.3226], ["Ge", "4h", 0, 0.1994, 0.5], ["Ge", "4i", 0, 0, 0.2133]], "relaxed_in": "r²SCAN", "before_relaxation": {"source": "a calculated one from the Materials Cloud three-dimensional crystals database, as copied in the data set Massive Atomic Diversity", "space_group": "Immm", "cell": {"a": 3.893, "b": 6.462, "c": 12.849}, "sites": [["Zr", "2a", 0, 0, 0], ["Zr", "4j", 0.5, 0, 0.3724], ["Ni", "8l", 0, 0.301, 0.3228], ["Ge", "4h", 0, 0.1997, 0.5], ["Ge", "4i", 0, 0, 0.2135]]}}, "notes_on_the_results": {"notes": ["The relaxed crystal is itself among the listed phases, one built by analogy with a form of Hf₃Ni₄Ge₄.", "No lower state came from starting with parallel spins.", "It has no gap, as the valence and conduction bands overlap, by at least 0.40 eV."]}, "run_times": {"relaxation_and_ground_state": ["r²SCAN single point, 5 runs (11 atoms): from 6 s (192 k-points, light settings) to 63 s (192 k-points, spin-polarised, light settings) on 4 vCPUs (AMD EPYC), summing to 2.2 min.", "r²SCAN relaxation (11 atoms, 240 k-points, 6 steps): 20 s on 16 vCPUs (AMD EPYC).", "r²SCAN single point with band energies, 2 runs (11 atoms, 288 k-points): 11 s (bands at 210 k-points) and 25 s (bands at 769 k-points) on 16 vCPUs (AMD EPYC).", "r²SCAN single point with band energies, 2 runs (11 atoms, 288 k-points): 21 s (bands at 10 k-points) and 30 s (bands at 53 k-points) on 4 vCPUs (AMD EPYC).", "Together these used 27 vCPU-minutes."]}}